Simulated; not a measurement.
{"formula": "CeScI4", "space_group": "P2/m", "property": "band gap", "method": {"name": "HSE06, without phonons or spin–orbit coupling", "program": "dft", "known_error": "In our tests HSE06 left no gap in two magnets that are measured to have one of about 1 eV or more."}, "notes": ["The calculation keeps the crystal's symmetry, so it could miss a gap that needs orbitals or charges to order, or atoms to pair.", "The remaining notes are on the crystal's structure and ground state.", "r²SCAN leaves the 4f electron of trivalent Ce at the Fermi level, which can make an insulator a metal. A partly filled 4f shell has several states in r²SCAN, and a calculation can end in one that is up to 0.1 eV per atom above the lowest.", "Without a U, r²SCAN+rVV10 can turn an insulating oxide or halide with moments into a metal.", "r²SCAN+rVV10 can give a metal moments that are too large, or that the real one lacks, and can choose the wrong order."], "caution": "Some of these results are doubtful; see the notes after them.", "values": {"band_gap_eV": 0.0}, "structure": {"cell": {"a": 7.562, "b": 4.129, "c": 7.167, "beta": 91.8}, "sites": [["Ce", "1a", 0, 0, 0], ["Sc", "1e", 0.5, 0.5, 0], ["I", "2m", 0.3545, 0, 0.2515], ["I", "2n", 0.1893, 0.5, 0.7262]], "relaxed_in": "r²SCAN+rVV10", "starting_structure": "a calculated one from the Alexandria database"}, "ground_state": {"method": "r²SCAN+rVV10", "program": "dft", "energy_above_hull_meV_per_atom": 62, "band_gap_eV": 0.0, "band_gap_with_spin_orbit_eV": 0.0, "magnetic_order": "ferromagnetic", "kind_of_order_is_decided_in_this_method": false}, "notes_on_the_results": {"notes": ["Neither spin has a gap at the Fermi level in HSE06.", "HSE06's state is the lower of two that were found with the d or f orbitals filled differently, by 11 meV per atom.", "The remaining notes are on the crystal's structure and ground state.", "The magnetic order is undecided, since the lowest states are too close to rank with confidence.", "Spin–orbit coupling takes the ground state's density of states at the Fermi level from 0.56 to 0.44 per eV per atom."]}, "run_times": {"this_property": ["HSE06 single point with band energies, 2 runs (6 atoms, 72 k-points, bands at 11 k-points, spin-polarised): 16 to 24 min each on 16 vCPUs (Intel Xeon).", "PBEsol+U single point, 2 runs (6 atoms, 12 k-points, spin-polarised): 18 s to 1.8 min each on 4 vCPUs (Intel Xeon).", "PBEsol+U search for the lowest filling of the orbitals (6 atoms, 12 k-points, spin-polarised, light settings): 43 s on 4 vCPUs (Intel Xeon).", "Together these used 11 vCPU-hours."]}}